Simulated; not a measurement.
{"formula": "Zr3Ni12Al", "space_group": "P4/mmm", "property": "Bader charges", "method": {"name": "r²SCAN, with Bader's analysis of the density", "program": "our DFT code", "known_error": "In our tests on over 100 crystals, our DFT code's and VASP's mean charges of an element differed by 0.01 e in the median, and by about 0.3 e at most, in perchlorates, where our DFT code's match a calculation with all the electrons."}, "notes": ["Sites are numbered by element in the order of the structure's list, and are given only where an element's atoms differ by 0.05 e or more.", "A Bader charge is not an oxidation state: in a salt it's usually smaller, and in an alloy it also counts how the atoms share the space.", "Our own script averages the atoms' charges, and gives any maximum of the density on a bond between two like atoms of a non-metal or metalloid to those atoms.", "Electrons between the atoms, as in an electride, count as an atom's unless the density has a maximum there."], "caution": "The crystal's structure or ground state is in some doubt; see the notes after the results.", "values": {"mean_charges_e": {"Zr": 1.57, "Ni": -0.56, "Al": 1.95}, "charges_of_unlike_sites_e": {"Ni1": -0.53, "Ni2": -0.46, "Ni3": -0.52, "Ni4": -0.51, "Ni5": -0.65}, "mean_basin_volumes_Å3": {"Zr": 11.9, "Ni": 13.0, "Al": 5.5}}, "structure": {"cell": {"a": 3.689, "c": 14.5}, "sites": [["Zr", "1a", 0, 0, 0], ["Zr", "2g", 0, 0, 0.2595], ["Ni", "1c", 0.5, 0.5, 0], ["Ni", "1d", 0.5, 0.5, 0.5], ["Ni", "2h", 0.5, 0.5, 0.2562], ["Ni", "4i", 0, 0.5, 0.1284], ["Ni", "4i", 0, 0.5, 0.3861], ["Al", "1b", 0, 0, 0.5]], "relaxed_in": "r²SCAN", "starting_structure": "a calculated one from the Alexandria database"}, "ground_state": {"method": "r²SCAN", "program": "our DFT code", "energy_above_hull_meV_per_atom": 20, "magnetic_order": "ferromagnetic", "kind_of_order_is_decided_in_this_method": false}, "notes_on_the_results": {"notes": ["The remaining notes are on the crystal's structure and ground state.", "The magnetic order is undecided, since the lowest states are too close to rank with confidence. DFT often gives a metal weak moments that the real one lacks, so this one's may not be real."]}, "run_times": {"this_property": ["Our DFT code, r²SCAN single point with Bader charges (16 atoms, 1,176 k-points, spin-polarised): 3.0 min on 16 vCPUs (Intel Xeon)."]}}